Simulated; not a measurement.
{"defect": "a vacancy of O", "passivant": "H", "place": "1.8 Å into the amorphous Al₂O₃ from interface 1, the upper As-terminated (001) face of In₀.₅Ga₀.₅As under Al₂O₃", "stack": "Al₂O₃ on As-terminated In₀.₅Ga₀.₅As(001)", "series": ["the passivants of one O vacancy (at O214, a vacancy of O) in a stack of Al₂O₃ on As-terminated In₀.₅Ga₀.₅As(001), by the passivant", "H at the O vacancy of amorphous Al₂O₃ in a stack of Al₂O₃ on As-terminated In₀.₅Ga₀.₅As(001), by its depth at interface 1, the upper As-terminated (001) face of In₀.₅Ga₀.₅As under Al₂O₃"], "model": "The clean cell has 247 atoms and is 11.8 × 11.7 Å in the plane. It repeats 20 Å of In₀.₅Ga₀.₅As and 12 Å of amorphous Al₂O₃, with no vacuum. The cell is a periodic stack of 20 Å of In₀.₅Ga₀.₅As(001), at its own r²SCAN lattice in the plane, and 12 Å of amorphous Al₂O₃, of about 3.2 g/cm³. The alloy is ordered, with In and Ga in alternate planes that are normal to the interface. The channel's two faces have 13 As–Al and 4 As–H bonds, and 4 As–As between their own atoms. The film has just enough oxygen to close every shell. The learned potentials NEP89 and PET-MAD melted the film and cooled it over about 110 ps, with restraints that kept the faces' chosen bonds, the layers and a small dipole, and kept it from crystallising. It was chosen from several such quenches for a clean gap and a weak field in the channel, in r²SCAN. r²SCAN made and undid 12 defects in it, to let it settle, and relaxed its atoms and its period. A real interface has many local structures, and this is only one model. Its faces' As was allowed to bond to the film's metal but not to O, which sets a large dipole. Seven As atoms there are threefold. In HSE06 the film's bands, and probably its defects' levels with them, lie 1.7 eV lower against the channel than on a cation-terminated (001) face, and the barrier for electrons is 1.1 eV in place of 2.8. Measured barriers are nearer the latter.", "method": "Plane-wave PAW DFT in our DFT code, with waves that fade out about a cutoff of 510 eV and end at 561, the one k-point (¼, ¼, ¼) and 0.01 eV of Gaussian smearing. The meta-GGA r²SCAN and the screened hybrid HSE06 each relaxed all the atoms, at a fixed lattice. The learned potential PET-MAD, which knows no charge, relaxed 64 starts of the bare defect and 48 with the passivant, and proposed their forms. Rough neutral single points, and then the relaxed states' orbitals, suggested which charges could be stable with the Fermi level between about -1.6 and 1.4 eV on HSE06's scale below. No charge past ±4 was tried, nor past ±2 in a cell that differs from the clean one only by an O atom or an added H. r²SCAN relaxed the likeliest forms, and any that were built by rule, with the charge +2, +1, 0, −1 or −2 when bare and +2, +1, 0 or −1 with the passivant. In each charge that the bare defect or the passivated one held, it also relaxed any new form among the lowest two that another learned potential found from those forms and 32 or more distortions. For the bare and the passivated defect that search had two rounds, whose starts and forms are counted together, repeats included. The second had more and other distortions, and handed up to twice as many forms to r²SCAN. HSE06 relaxed the lowest of them, and further starts. Each charge's lowest state was then solved again with a free spin and a search for lower electronic states. A charge counts only if it stays at the defect, and its periodic images are removed by this study's own solution of Komsa and Pasquarello's model for layered dielectrics. The single points are only of the charges that HSE06 holds. So small a cell can't show a shallow level. A layer's band edges are calculated apart, in the same functional on a k-mesh, and lined up by the potential at its inner atoms. They are the bulk material's, and lack a thin layer's confinement, though a monolayer's are those of the lone sheet. A crystal's have r²SCAN's shift from spin–orbit coupling, which nothing else has, and a glass's lie in the tails of its bands. No energy has vibrations or temperature.", "known_errors": "Against 10 measured activation energies of H₂'s reaction with dangling bonds and of the H's loss, with zero-point terms, HSE06 was 0.35 eV off on average (16% of their size). That missed our marks, but beat predicting no change between like cases. The others' mean misses were: HISS 0.36 eV (17%), r²SCAN 0.39 eV (18%). At the Si and Ge of a channel, its barriers counted from H₂ in the gas were on average 0.33 eV too low (21%), and its energies to free an H atom 0.48 eV too high (18%). Some of the measured barriers count from H₂ dissolved in the oxide, which could move that first error by 0.1 eV (6%) either way. Those are all in Si, SiGe, SiC or SiO₂, and no other material's, passivant's or step's energy was checked. r²SCAN's anharmonic X–H stretches were on average 2.6% from 12 measured ones, some of them on free surfaces. That failed our check, as it did no better between like cases than predicting no change. Against 10 measured levels of dangling bonds at Si and SiC under SiO₂, HSE06 was 0.58 eV off on average (28% of the gap). That failed our check, as it did no better between like cases than predicting no change. On Si its +1/0 levels were on average 0.31 eV too low (28%), and its 0/−1 levels 0.13 eV too high (12%). On SiC those of a C adatom over a second-layer C, which may not be the measured centre, were 2.01 eV too high (62%). Against 46 measured levels of main-group defects in bulk crystals, placed in the middle of such stacks' channels, HSE06 gave a value for 43, and was 0.13 eV off on average (7% of the gap). That missed our marks, but beat predicting no change between like cases. Against 24 measured levels of transition metals placed likewise, HSE06 was 0.18 eV off on average (13% of the gap). That passed our check. Against 9 measured levels in insulators, which are less surely assigned, HSE06 gave a value for 7, and was 0.54 eV off on average (8% of the insulator's calculated gap), mostly too low. That missed our marks, but beat predicting no change between like cases. Against 36 measured valence offsets at insulators, HSE06 was 0.73 eV off on average (36% of their size), mostly too low. That missed our marks, but beat predicting no change between like cases. HSE06's isotropic hyperfine couplings were a median of 22% from 9 measured ones. That missed our marks, but beat predicting no change between like cases. This stack's HSE06 barrier for holes from In₀.₅Ga₀.₅As into amorphous Al₂O₃, as a mean over its interfaces, is 1.17 eV (44%) over one laboratory's measurement. This stack's HSE06 barrier for electrons from the valence edge of In₀.₅Ga₀.₅As into amorphous Al₂O₃, as a mean over its interfaces, is 1.76 eV (52%) under the median of 2 laboratories' measurements. A 4×4 k-mesh moved r²SCAN's formation energies of seven defects by up to 0.03 eV (about 1%) in a stack on Si that is 12 Å wide, and a Si vacancy's by 0.18 eV (about 5%) in one of 11 Å. The search for forms had one round unless the method says two, and it can miss a lower one, above all in a glass. After one round, a harder search put some charge over 0.1 eV lower in r²SCAN in 18 of 70 random defects, by 0.55 eV on average (19% of those formation energies) and up to 1.3. After two, a third round did so in 8 of 50 others, by 0.47 eV on average (23% of those formation energies) and up to 1.0. A state with fewer than two unpaired electrons had our DFT code's light search for lower electronic states, and its standard one lowered none of 180 such states. In 139 defects, VASP's r²SCAN levels on the same structures differed by 0.02 eV on average (0.8% of the first layer's HSE06 gap). In 73 cases drawn at random, a wider search from another seed found a passivated form over 0.1 eV lower in r²SCAN for 21, by up to 3.44 eV (74% of its binding energy). In 69 cases, VASP's r²SCAN binding energy on the same structures differed by 0.03 eV on average (0.5%).", "notes": ["The lone interstitial: In HSE06's charge −1 it brings the new bonds O137–Al138, Al157–H248 and Al171–H248.", "At a level outside the gap of In₀.₅Ga₀.₅As, one of the two charges would in time give its carrier to those bands. It stays at the defect here, since this thin cell's gap is wider or its own atoms hold it.", "Bare: No vacancy was annealed. An ionic glass can close up around an ionised one, so charge +2 may reach lower forms, which would raise its levels. In two bulk cells of amorphous IGZO, anneals gained 0.5 to 0.9 eV, though much of that may have been the glass's own ageing.", "Bare: The defect may have further levels in its own layer's wider gap, since a charge whose orbital lies in the bands of In₀.₅Ga₀.₅As can't be kept on it here.", "Bare: A level within about 1 eV of an edge of amorphous Al₂O₃ may be that of a carrier which the glass traps by itself, beside the defect.", "With the passivant: The defect may have further levels in its own layer's wider gap, since a charge whose orbital lies in the bands of In₀.₅Ga₀.₅As can't be kept on it here.", "With the passivant: A level within about 1 eV of an edge of amorphous Al₂O₃ may be that of a carrier which the glass traps by itself, beside the defect.", "The interstitial H that some binding energies count from isn't at the named place in every charge. In HSE06 its charge −1 lies 3.1 Å into the amorphous Al₂O₃."], "conventions": "Edges, levels and orbitals count from each functional's own valence edge of In₀.₅Ga₀.₅As, where that layer comes nearest to the bare defect, though a lone interstitial inside that layer counts from the edge at its own place. A built-in field makes that edge vary with depth, which moves any energy that changes the charge. A binding energy is what it takes to remove the passivant, and a reaction energy is negative where passivation gives energy off. An energy at an edge or at mid-gap has the Fermi level there in In₀.₅Ga₀.₅As, and each defect in its lowest held charge. Atoms keep their numbers in the clean stack, added ones follow those, and z runs across the layers. Each near atom is at its periodic image nearest the defect, so a bond may cross the cell's edge. An IAO charge is an atom's charge in our DFT code's intrinsic atomic orbitals.", "band_edges_eV": {"HSE06": {"In₀.₅Ga₀.₅As": {"valence": 0.0, "conduction": 0.52}, "amorphous Al₂O₃": {"valence": -4.0, "conduction": 1.44}}, "HISS": {"In₀.₅Ga₀.₅As": {"valence": 0.0, "conduction": 0.84}, "amorphous Al₂O₃": {"valence": -4.6, "conduction": 1.9}}, "TASK": {"In₀.₅Ga₀.₅As": {"valence": 0.0, "conduction": 0.83}, "amorphous Al₂O₃": {"valence": -3.71, "conduction": 2.41}}, "r²SCAN": {"In₀.₅Ga₀.₅As": {"valence": 0.0, "conduction": 0.19}, "amorphous Al₂O₃": {"valence": -3.34, "conduction": 1.03}}, "G₀W₀ from HSE06, in the bulk crystal, on HSE06's scale, with no like correction to the defect's levels": {"known_error": "G₀W₀'s edges aren't shown to be better than the hybrids'. It has no vertex terms or vibrations, its gap of Si is 1.41 eV, or 26% over the 1.12 measured at room temperature, and a start from r²SCAN made seven crystals' gaps 6 to 15% narrower.", "In₀.₅Ga₀.₅As": {"valence": -0.53, "conduction": 0.14}}}, "binding_energy_eV": {"against a free H atom": {"with both in charge 0": {"HSE06": 2.36, "HISS": 2.41, "r²SCAN": 2.55}, "with both in charge −1": {"HSE06": 3.2, "HISS": 3.33, "r²SCAN": 3.25}, "at the valence edge": {"HSE06": 3.02, "HISS": 3.26, "r²SCAN": 2.88}, "at mid-gap": {"HSE06": 2.76, "HISS": 2.84, "r²SCAN": 2.78}, "at the conduction edge": {"HSE06": 2.5, "HISS": 2.71, "r²SCAN": 2.68}}, "against interstitial H, as found at one place 5.0 Å into the amorphous Al₂O₃": {"at the valence edge, where HSE06 gives that the charge −1": {"HSE06": 1.29, "r²SCAN": 0.83}, "at mid-gap, where HSE06 gives that the charge −1": {"HSE06": 0.77, "r²SCAN": 0.64}, "at the conduction edge, where HSE06 gives that the charge −1": {"HSE06": 0.25, "r²SCAN": 0.45}}}, "reaction_energy_at_mid-gap_eV": {"exchanging atoms with H₂ molecules": {"HSE06": -0.49, "HISS": -0.58, "r²SCAN": -0.45}}, "effect on the gap of In₀.₅Ga₀.₅As": {"bare, it is neutral across the gap; with the passivant, it has the charge +1 across the gap, as a fixed charge or an ionised donor": ["HSE06", "r²SCAN"], "bare, it is neutral across the gap; with the passivant, it has a deep level in the gap": ["HISS", "TASK"]}, "lowest_held_charges_as_the_Fermi_level_rises_through_that_gap": {"bare": {"HSE06": ["0"], "HISS": ["0"], "TASK": ["0"], "r²SCAN": ["0"]}, "passivated": {"HSE06": ["+1"], "HISS": ["+1", "−1"], "TASK": ["+1", "−1"], "r²SCAN": ["+1"]}}, "charge_transition_levels_eV": {"bare": {"0/−1, which are never the lowest together in HSE06": {"HSE06": 1.23, "HISS": 1.46, "TASK": 1.14, "r²SCAN": 0.98}, "0/−2": {"HSE06": 1.06, "HISS": 1.27, "TASK": 1.1, "r²SCAN": 0.88}, "−1/−2, which are never the lowest together in HSE06": {"HSE06": 0.9, "HISS": 1.07, "TASK": 1.05, "r²SCAN": 0.78}}, "passivated": {"+1/0, which are never the lowest together in HSE06": {"HSE06": 0.66, "HISS": 0.85, "TASK": 0.63, "r²SCAN": 0.33}, "+1/−1": {"HSE06": 0.53, "HISS": 0.69, "TASK": 0.5, "r²SCAN": 0.3}, "0/−1, which are never the lowest together in HSE06": {"HSE06": 0.4, "HISS": 0.54, "TASK": 0.38, "r²SCAN": 0.28}}}, "agreement_of_the_functionals": {"spread_of_the_binding_energy_at_mid-gap": "0.08 eV, or 3% of HSE06's binding energy", "all_give_the_reaction_with_the_elements_one_sign": true}, "bare_at_mid-gap_in_HSE06": [{"charge": "0", "net_spin_moment_mu_B": 0, "atoms": [{"atom": "Al179", "bonds_angstrom": {"O201": 1.688, "O148": 1.847, "O172": 1.928, "Al135": 2.559}, "bond_angles_degrees": [81.9, 98.2, 102.1, 110.6, 120.4, 130.7], "iao_charge": 0.87, "iao_charge_in_the_clean_stack": 1.3}, {"atom": "Al135", "bonds_angstrom": {"O153": 1.807, "O128": 1.859, "As98": 2.356, "Al179": 2.559}, "bond_angles_degrees": [88.8, 89.5, 92.8, 106.0, 127.1, 140.3], "iao_charge": 0.66, "iao_charge_in_the_clean_stack": 0.97}, {"atom": "Al113", "bonds_angstrom": {"O222": 1.721, "O186": 1.816, "As97": 2.377}, "bond_angles_degrees": [99.4, 107.6, 134.5], "iao_charge": 0.94, "iao_charge_in_the_clean_stack": 1.07}, {"atom": "Al184", "bonds_angstrom": {"O215": 1.718, "O187": 1.75, "O172": 1.767, "O221": 1.822}, "bond_angles_degrees": [90.1, 90.6, 96.2, 109.6, 129.0, 131.2], "iao_charge": 1.35, "iao_charge_in_the_clean_stack": 1.35}], "distances_across_the_defect_angstrom": {"Al179–Al135": 2.56, "Al179–Al184": 3.06, "Al179–Al113": 3.21, "Al135–Al113": 3.5, "Al135–Al184": 3.58, "Al113–Al184": 4.08}, "largest_move_of_a_host_atom_angstrom": {"within 5 Å": 0.27, "beyond": 0.13}, "included_correction_for_periodic_images_eV": 0.0}], "passivated_in_HSE06": [{"charge": "+1", "net_spin_moment_mu_B": 0, "atoms": [{"atom": "H248", "bonds_angstrom": {"Al135": 1.685, "Al179": 1.846}, "bond_angles_degrees": [99.8], "iao_charge": -0.22}, {"atom": "O172", "bonds_angstrom": {"Al184": 1.712, "Al213": 1.779, "Al109": 1.966}, "bond_angles_degrees": [94.1, 97.0, 142.7], "iao_charge": -0.91, "iao_charge_in_the_clean_stack": -0.88}, {"atom": "Al179", "bonds_angstrom": {"O201": 1.699, "O148": 1.811, "H248": 1.846, "As98": 2.528}, "bond_angles_degrees": [87.8, 93.9, 97.5, 106.5, 111.1, 141.8], "iao_charge": 0.96, "iao_charge_in_the_clean_stack": 1.3}], "new_bonds_angstrom": {"As98–Al179": 2.53, "Al135–H248": 1.69, "Al179–H248": 1.85, "O219–Al236": 1.98}, "broken_bonds_angstrom": {"O172–Al179": 3.37}, "largest_move_of_a_host_atom_angstrom": {"within 5 Å": 1.38, "beyond": 0.37}, "included_correction_for_periodic_images_eV": 0.04, "near_atoms_angstrom": {"H248": [1.06, 0.57, -1.06], "Al113": [-1.01, -1.39, -1.49], "Al184": [0.46, 1.35, 1.82], "O187": [-1.08, 0.56, 2.13], "O172": [2.02, 0.78, 1.43], "O186": [-2.27, -0.13, -1.33], "O222": [-1.36, -2.36, -0.14], "Al135": [0.87, 2.04, -1.86], "O153": [-0.78, 2.51, -1.42], "O215": [-0.22, 2.83, 1.3], "Al179": [2.66, 0.01, -1.79], "Al162": [-2.39, 1.67, -1.35], "O201": [2.43, -1.61, -1.35], "O198": [-2.93, 1.79, 0.38], "Al189": [-2.74, -0.08, 2.11], "O239": [1.2, -1.45, 2.91], "O148": [3.76, 0.86, -0.63], "As97": [-0.07, -1.55, -3.62], "Al109": [2.33, -0.04, 3.19], "Al213": [3.7, 1.32, 1.15], "As98": [2.25, 1.63, -3.69]}}, {"charge": "0", "net_spin_moment_mu_B": 1, "atoms": [{"atom": "H248", "bonds_angstrom": {"Al113": 1.76, "Al184": 1.92}, "bond_angles_degrees": [159.3], "iao_charge": -0.27}], "new_bonds_angstrom": {"Al113–H248": 1.76, "Al184–H248": 1.92}, "largest_move_of_a_host_atom_angstrom": {"within 5 Å": 0.36, "beyond": 0.29}, "hirshfeld_spins": {"Al179": 0.24, "Al135": 0.2, "As98": 0.16}, "hyperfine_couplings_MHz": [{"atom": "Al179", "isotope": "Al-27", "isotropic": 515.6, "principal_values": [488.0, 488.4, 570.5]}, {"atom": "As98", "isotope": "As-75", "isotropic": 113.4, "principal_values": [48.8, 54.6, 236.7]}, {"atom": "Al135", "isotope": "Al-27", "isotropic": 87.1, "principal_values": [59.3, 62.9, 139.1]}, {"atom": "In95", "isotope": "In-115", "isotropic": 92.3, "principal_values": [74.3, 76.5, 126.0]}], "localised_orbitals": [{"eV": 0.91, "spin": "down", "filling": 0.0, "share_on_the_near_atoms": 0.55, "largest_shares": {"Al179": 0.2, "Al135": 0.18, "As98": 0.14, "H248": 0.06}}], "included_correction_for_periodic_images_eV": 0.0}, {"charge": "−1", "net_spin_moment_mu_B": 0, "atoms": [{"atom": "H248", "bonds_angstrom": {"Al113": 1.754, "Al184": 1.793}, "bond_angles_degrees": [168.7], "iao_charge": -0.28}], "new_bonds_angstrom": {"O110–Al122": 2.16, "Al113–H248": 1.75, "Al184–H248": 1.79}, "largest_move_of_a_host_atom_angstrom": {"within 5 Å": 0.48, "beyond": 0.44}, "included_correction_for_periodic_images_eV": 0.06}], "hydrogen's_vibrations_in_r²SCAN": {"charge": "+1", "harmonic_modes_of_its_H_with_all_other_atoms_held_per_cm": [720, 1076, 1555], "their_zero_point_energy_eV": {"H": 0.208, "D": 0.147}}, "higher_forms_with_the_passivant": {"charge +1": {"HSE06": [{"eV_higher": 0.17, "net_spin_moment_mu_B": 0, "new_bonds_angstrom": {"Al135–H248": 1.75, "Al179–H248": 1.65}, "broken_bonds_angstrom": {"Al109–O172": 2.39}}], "r²SCAN": [{"eV_higher": 0.12, "net_spin_moment_mu_B": 0, "new_bonds_angstrom": {"Al135–H248": 1.75, "Al179–H248": 1.65}, "broken_bonds_angstrom": {"Al109–O172": 2.39}}, {"eV_higher": 0.66, "net_spin_moment_mu_B": 0, "new_bonds_angstrom": {"As100–Al117": 2.58, "Al113–H248": 1.92, "Al135–H248": 1.83, "Al179–O212": 1.9, "Al179–O220": 1.88}, "broken_bonds_angstrom": {"Al117–O220": 2.77}}, {"eV_higher": 0.8, "net_spin_moment_mu_B": 0, "new_bonds_angstrom": {"O201–H248": 0.99}}, {"eV_higher": 0.9, "net_spin_moment_mu_B": 0, "new_bonds_angstrom": {"Al113–O201": 1.82, "O186–H248": 1.02}, "broken_bonds_angstrom": {"Al113–O186": 3.19, "O139–Al155": 2.64}}, {"eV_higher": 1.74, "net_spin_moment_mu_B": 0, "new_bonds_angstrom": {"O222–H248": 1.03}, "broken_bonds_angstrom": {"O139–Al155": 2.89}}, {"eV_higher": 2.22, "net_spin_moment_mu_B": 0, "new_bonds_angstrom": {"O153–H248": 0.98}}]}, "charge 0": {"HSE06": [{"eV_higher": 0.03, "net_spin_moment_mu_B": 1, "new_bonds_angstrom": {"As98–Al179": 2.59, "Al113–H248": 1.75, "Al184–H248": 1.84, "O187–Al230": 2.02, "O219–Al236": 1.98}, "broken_bonds_angstrom": {"O172–Al179": 3.31}}], "r²SCAN": [{"eV_higher": 0.11, "net_spin_moment_mu_B": 1, "new_bonds_angstrom": {"As98–Al179": 2.59, "O110–Al122": 2.21, "Al113–H248": 1.72, "Al184–H248": 1.82, "O219–Al236": 1.97}, "broken_bonds_angstrom": {"O172–Al179": 3.32}}, {"eV_higher": 0.16, "net_spin_moment_mu_B": 1, "new_bonds_angstrom": {"As6–Al118": 2.76, "Al113–H248": 1.74, "Al184–H248": 1.92}}]}, "charge −1": {"r²SCAN": [{"eV_higher": 1.24, "net_spin_moment_mu_B": 0, "new_bonds_angstrom": {"As6–Al118": 2.74, "O110–Al122": 1.91, "Al113–Al184": 2.7, "O201–H248": 1.0}, "broken_bonds_angstrom": {"O110–Al194": 2.64, "Al184–O221": 2.65}}, {"eV_higher": 1.63, "net_spin_moment_mu_B": 0, "new_bonds_angstrom": {"As6–Al118": 2.78, "O110–Al122": 1.92, "Al113–Al184": 2.69, "O222–H248": 0.98}, "broken_bonds_angstrom": {"O110–Al194": 2.67, "Al184–O221": 2.7}}, {"eV_higher": 2.53, "net_spin_moment_mu_B": 0, "new_bonds_angstrom": {"As6–Al118": 2.75, "O110–Al122": 1.94, "Al113–Al184": 2.62, "O215–H248": 0.98}, "broken_bonds_angstrom": {"O110–Al194": 2.62, "Al184–O221": 2.84}}]}}, "charges_tried_and_not_held_with_the_passivant": {"r²SCAN": {"+2": "the charge or a change of bonds went elsewhere in the stack"}}, "run_times": ["r²SCAN relaxation in our DFT code, 55 runs (246 to 248 atoms): 162 to 2,902 s each on 16 vCPUs (AMD EPYC, AMD EPYC 9755, Intel Xeon, Intel Xeon 6975P-C).", "search of the defect's forms with the learned potential PET-MAD, 6 runs (246 to 248 atoms): 258 to 446 s each on 16 vCPUs (AMD EPYC, Intel Xeon).", "r²SCAN single point with a search for lower states in our DFT code, 7 runs (246 to 248 atoms): 108 to 1,244 s each on 32 vCPUs (AMD EPYC, AMD EPYC 9755, Intel Xeon).", "r²SCAN rough single points on the proposed forms in our DFT code, 18 runs (246 to 248 atoms): 107 to 792 s each on 16 vCPUs (AMD EPYC, AMD EPYC 9755, Intel Xeon).", "relaxations with a learned potential, and not DFT, 18 runs (246 to 248 atoms): 8 to 22 s each on one shared H100.", "HSE06 relaxation in our DFT code, 3 runs (247 to 248 atoms): 280 to 749 s each on 32 vCPUs (AMD EPYC, AMD EPYC 9755, Intel Xeon).", "HSE06 single point with a search for lower states in our DFT code (247 atoms): 54 s on one H200.", "HSE06 relaxation in our DFT code, 11 runs (246 to 247 atoms): 21 to 86 s each on one H100.", "HSE06 single point with a search for lower states in our DFT code, 7 runs (246 to 247 atoms): 54 to 74 s each on one H100.", "HISS single point with a search for lower states in our DFT code, 7 runs (246 to 247 atoms): 70 to 101 s each on one H100.", "HISS single point with a search for lower states in our DFT code (247 atoms): 81 s on one H200.", "TASK single point with a search for lower states in our DFT code, 7 runs (246 to 247 atoms): 15 to 22 s each on one H100.", "TASK single point with a search for lower states in our DFT code (247 atoms): 102 s on 32 vCPUs (AMD EPYC).", "r²SCAN relaxation in our DFT code, 32 runs (247 to 248 atoms): 15 to 44 s each on one H100.", "r²SCAN single point with a search for lower states in our DFT code, 5 runs (247 to 248 atoms): 14 to 20 s each on one H100.", "r²SCAN displacements of hydrogen in our DFT code (247 atoms): 849 s on 16 vCPUs (Intel Xeon Platinum 8259CL).", "HSE06 single point with a search for lower states in our DFT code, 2 runs (248 atoms): 2,271 to 2,653 s each on 60 vCPUs (Intel Xeon)."]}